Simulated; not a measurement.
{"formula": "Pb2ZrTiO6", "space_group": "Cm", "property": "surface energy and band edges", "of": {"face": "(1 1 1)", "terminations": ["half a plane of O, with Zr at 0.82 Å beneath it as cut", "half a plane of O, with Pb at 0.22 Å beneath it as cut"]}, "method": {"name": "r²SCAN on a slab", "program": "dft"}, "notes": ["Those differ slightly, which adds to the error of any difference between the runs, and can by itself fail a check.", "The cut leaves half of one plane on each side, and a face that ends in a whole plane can have very different values.", "The cut breaks 6.7 Pb–O (2.38 to 2.69 Å), 4.0 Ti–O (1.90 to 2.37 Å) and 4.0 Zr–O (2.01 to 2.15 Å) bonds per nm², besides 5.3 Pb–O (2.97 Å) contacts, for the two new faces together.", "The slab's two sides differ, so its energy and stress are their means, and any pair of numbers is in the order of the terminations.", "The slab is bare and stoichiometric. A learned potential (PET-OMat) chose its cut.", "The values leave out spin–orbit coupling.", "The remaining notes are on the crystal's structure and ground state.", "In a wide-gap oxide of Ti, V, Nb, Ta, Mo or W, the gap in r²SCAN is typically 0 to 15% below the measured edge of absorption, by our tests.", "With spin–orbit coupling a gap in r²SCAN is usually too narrow, so it needn't be nearer the real one than the gap without."], "caution": "Some of these results are doubtful; see the notes after them.", "values": {"mean_surface_energy_J_per_m2": null, "ionisation_energy_eV": null, "electron_affinity_eV": null}, "structure": {"cell": {"a": 5.962, "b": 5.804, "c": 7.983, "beta": 90.44}, "sites": [["Pb", "2a", 0, 0, 0], ["Pb", "2a", 0.001, 0, 0.5207], ["Zr", "2a", 0.4454, 0, 0.2727], ["Ti", "2a", 0.4693, 0, 0.7731], ["O", "2a", 0.3984, 0, 0.0136], ["O", "2a", 0.4001, 0, 0.5399], ["O", "4b", 0.1559, 0.2506, 0.7797], ["O", "4b", 0.1641, 0.2363, 0.2844]], "relaxed_in": "r²SCAN", "starting_structure": "a calculated one from the Materials Project", "slab": {"atoms": 100, "thickness_A": 18.4, "surface_cell": {"a": 8.32, "b": 9.02, "gamma": 89.0}}}, "ground_state": {"method": "r²SCAN", "program": "dft", "energy_above_hull_meV_per_atom": 29, "magnetic_order": "none"}, "notes_on_the_results": {"notes": ["As cut, the slab has an electric field inside, from a polar cut or from charge that passes between its sides, and it wasn't relaxed. Another termination of this face needn't have one. Such a field tilts a slab's levels, and makes its energy depend on its thickness. So its figures are unreliable, and none is given as a value.", "The remaining notes are on the crystal's structure and ground state.", "The crystal's relaxation began in space group P1 with 10 atoms in the primitive cell, and ended within 0.03 Å of the higher symmetry of space group Cm.", "Another structure of this formula, one from the Materials Project in space group P4mm, lies 8 meV per atom below the crystal."], "on_the_method": {"known_error": "None applies, since it gives no value."}}, "run_times": {"this_property": ["The learned potential PET-OMat, first guess at the structure, which DFT may not use (10 atoms): 11 s on 4 vCPUs (AMD EPYC).", "The learned potential PET-OMat, screening and relaxations of candidate slabs, 6 runs (at most 128 atoms): from 50 s (1 face) to 5.4 min (12 faces) on 16 vCPUs, summing to 13 min.", "r²SCAN single point, 2 runs (30 atoms, cell with vacuum): 38 s (25 k-points) and 2.8 min (169 k-points) on 16 vCPUs (AMD EPYC).", "r²SCAN single point, 5 runs: from 16 s (10 atoms, 108 k-points) to 31 s (20 atoms, 54 k-points) on 4 vCPUs (AMD EPYC), summing to 1.8 min.", "r²SCAN single point, 29 runs: from 9 s (20 atoms, 63 k-points) to 8.4 min (100 atoms, 49 k-points, cell with vacuum) on 16 vCPUs, summing to 48 min.", "r²SCAN relaxation in a fixed cell, 4 runs (9 k-points, cell with vacuum): from 31 s (40 atoms, 8 steps) to 82 s (60 atoms, 9 steps) on 16 vCPUs (AMD EPYC), summing to 3.6 min.", "r²SCAN single point with band energies, 2 runs (60 atoms, 12 k-points, bands at 29 k-points, cell with vacuum): 87 to 88 s each on 16 vCPUs (AMD EPYC).", "r²SCAN single point with band energies, 2 runs (10 atoms, bands at 1 k-point): 12 s (50 k-points) and 13 s (60 k-points) on 4 vCPUs (AMD EPYC).", "HSE06 single point with band energies (10 atoms, 50 k-points, bands at 4 k-points): 19 s on 16 vCPUs (AMD EPYC).", "HSE06 single point, 2 runs (40 atoms, 6 k-points, cell with vacuum): 17 to 19 min each on 16 vCPUs (AMD EPYC).", "Together these used 29 vCPU-hours.", "These runs were for 11 cuts of its faces together."]}}